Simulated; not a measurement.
{"formula": "HfZr5P6", "space_group": "C2/m", "property": "electric field gradients and quadrupole couplings", "method": {"name": "r²SCAN", "program": "dft", "known_error": "In our tests on 74 crystals, 83 quadrupole couplings of various elements lay typically 10% from the measured ones, and within 25% four times in five, though small ones can be far off."}, "notes": ["The gradients are for atoms at rest. Vzz is the tensor's principal value of largest size. A coupling is the size of eQVzz/h, for the isotope's tabulated quadrupole moment Q (Stone, IAEA, INDC(NDS)-0833, 2021). A site's number counts its element's sites in the structure's order.", "Spin–orbit coupling is left out, which can move the gradients at and beside Hf. In our tests it moved some heavy elements' by next to nothing, and Bi's in Bi₂Se₃ by over half."], "caution": "Some of these results are doubtful; see the notes after them.", "structure": {"cell": {"a": 6.469, "b": 11.201, "c": 6.465, "beta": 109.46}, "sites": [["Hf", "2a", 0, 0, 0], ["Zr", "2d", 0, 0.5, 0.5], ["Zr", "4g", 0, 0.3325, 0], ["Zr", "4h", 0, 0.1687, 0.5], ["P", "4i", 0.2475, 0, 0.751], ["P", "8j", 0.248, 0.165, 0.2482]], "relaxed_in": "r²SCAN", "starting_structure": "a calculated one from the Alexandria database"}, "values": {"sites": {"Hf": {"Vzz_1e21_V_per_m2": 0.4, "asymmetry": 0.42, "Vzz_axis": "towards a neighbouring P", "isotope": "177Hf", "quadrupole_coupling_size_MHz": 32.6, "highest_NQR_line_MHz": 6.86}, "Zr1": {"Vzz_1e21_V_per_m2": 1.09, "asymmetry": 0.12, "isotope": "91Zr", "quadrupole_coupling_size_MHz": 4.63, "highest_NQR_line_MHz": 1.39}, "Zr2": {"Vzz_1e21_V_per_m2": -0.16, "asymmetry": 0.04, "isotope": "91Zr", "quadrupole_coupling_size_MHz": 0.693, "highest_NQR_line_MHz": 0.208}, "Zr3": {"Vzz_1e21_V_per_m2": -0.56, "asymmetry": 0.01, "isotope": "91Zr", "quadrupole_coupling_size_MHz": 2.38, "highest_NQR_line_MHz": 0.715}, "P1": {"Vzz_1e21_V_per_m2": -0.14, "asymmetry": 0.22}, "P2": {"Vzz_1e21_V_per_m2": 0.06, "asymmetry": 0.77}}}, "ground_state": {"method": "r²SCAN", "program": "dft", "energy_above_hull_meV_per_atom": 49, "magnetic_order": "none"}, "notes_on_the_results": {"notes": ["At Hf, a coarser mesh of k-points changes the gradient by 6%.", "At Zr1, Zr2, Zr3, P1 and P2, a coarser mesh of k-points may change the gradient by up to a quarter, or by 0.04 × 10²¹ V/m² where it is small."]}, "run_times": {"this_property": ["r²SCAN single point with electric field gradients, 2 runs (12 atoms): 17 s (8×8×8 k-mesh) and 32 s (10×10×10 k-mesh) on 16 vCPUs (AMD EPYC)."]}}